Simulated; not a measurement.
{"step": "SiHI* → SiI* + H*", "face": "NiSi(010)", "about": "Part of a network of reactions for the thermal atomic layer deposition of NiSi on itself. The slab was cut from the crystal at rev-vdW-DF2's lattice (a = 5.156, b = 3.364, c = 5.600 Å), and is 6.7 Å thick, with its lowest 40% of atoms held and Ni and Si outermost. In rev-vdW-DF2 its surface energy is 16% above that of the lowest face that was tried, (111), at chemical potentials midway between those of the film's equilibria with its two neighbouring solids. In rev-vdW-DF2's tests of this slab with Cl, CO and an adatom, a finer k-mesh than the energies' moved an energy of adsorption by up to 0.01 eV (0.9%), a wider cell (where the site was the same) by 0.05 eV (3.9%), and more held layers by 0.03 eV (2.3%), where the percentages are of those energies' mean size. Large adsorbates in the wide cell also shift the top atoms sideways, by up to 0.5 Å, which those tests don't cover. ", "method": "Plane-wave PAW DFT in our DFT code. rev-vdW-DF2 made the structures and vibrations, from starts that learned potentials proposed, and r²SCAN+rVV10, optB88-vdW and RPBE are single points on those structures. optB88-vdW is close kin to rev-vdW-DF2, so their agreement shows little, and RPBE has no dispersion, so it binds large fragments too weakly. A star marks what is adsorbed. Each fragment is alone in its cell on a clean face, where a film that grows is crowded and rough. Energies are electronic, with no zero-point energy unless they say so. The slab is Ni40Si40, with its lowest 32 atoms held, in a cell of 1.16 nm² by 22.5 Å, with a dipole correction. Its k-mesh is 2×2 shifted for structures and 3×3 shifted for energies, which are extrapolated from a Gaussian smearing of 0.2 eV. Each energy had a search for lower electronic states. rev-vdW-DF2's also tested for a magnet, and the other methods have spin only where it found one. Wavenumbers are with the slab held still, so by the reduced mass the stretch of a bond to one of its atoms is too low, by up to about half where that atom is much the lighter. Reactants and products are each at their lowest found, and apart, from runs that aren't among those timed here. Atoms count as bonded within 1.22 times the sum of their covalent radii plus 0.1 Å, and hollows of different stacking aren't told apart.", "search": "The learned potential PET-MAD began 18 scans and 40 guesses with the bonds half made, and refined the lowest, which it also tried at 24 other places. Another learned potential climbed from 32 copies of the lowest tops. DFT tried 3 of the lowest paths, and a lower one may exist. Moves between sites and conformers are taken to be faster than the step. One calculator jumped between all these structures, which is the likely cause of any warning on its trajectory's energy.", "known_errors": ["Against 15 barriers of small molecules on Ru, Rh, Ir and NiAl, derived from measurements (three are those of functionals that match molecular beams, one of them RPBE), the mean absolute error was 0.41 eV (46% of the mean size) in rev-vdW-DF2, 0.50 (55%) in r²SCAN+rVV10, 0.35 (39%) in optB88-vdW and 0.16 (18%) in RPBE. On average rev-vdW-DF2 put the 7 from the gas 0.56 eV (77%) too low, the 5 splittings on the surface 0.29 eV (31%) too low and the 3 recombinations 0.28 eV (22%) too high. In rev-vdW-DF2, 29 differences between them of over 0.2 eV (0.87 on average) were 58% off, and 86% had the right sign. So rev-vdW-DF2 missed our pass mark (0.2 eV and 25%, with differences under 50% off and 85% right in sign). RPBE met it. Trends between faces are barely tested. No measured case had a halogen, a precursor or a large ligand, or was on Mo or a silicide.", "A random 162 steps were searched again on PET-MAD alone, about three times as hard and from another seed. In rev-vdW-DF2 its top was over 0.1 eV lower (about 14% of a typical barrier) in 24, and that much higher in 11. Only 10 of the lower ones were converged saddles that lead to the products, and those were at most 0.5 eV lower.", "As a test of the program alone, VASP made r²SCAN+rVV10 single points on the same structures for 1099 steps of smaller fragments without spin. Its barriers differed from our DFT code's by a mean 0.004 eV (0.6% of their mean size), and by at most 0.03."], "outcome": "The top is a saddle that was converged on DFT's forces, with a negative curvature along its mode. DFT relaxations from its two sides gave the structures before and after it. Those could stop at 0.05 eV/Å, so either may be a shelf and no true minimum.", "top_above_the_reactants_eV": {"rev-vdW-DF2": 0.4, "r²SCAN+rVV10": 0.52, "optB88-vdW": 0.47, "RPBE": 0.23, "range": "0.29 eV, 72% of their mean size (0.12 eV without RPBE)"}, "reaction_energy_eV": {"rev-vdW-DF2": -0.27, "r²SCAN+rVV10": -0.28, "optB88-vdW": -0.24, "RPBE": -0.45, "range": "0.21 eV, 68% of their mean size (0.04 eV without RPBE)", "signs": "agree"}, "rates": {"about": "By transition-state theory, at kT/h over the highest in free energy of the top and the two sides, with no tunnelling, diffusion or count of equivalent paths. Where two fragments meet, a constant is per site, and is to be multiplied by both coverages. The adsorbate's atoms vibrate harmonically on a rigid slab, with imaginary modes and those under 50 cm⁻¹ raised to that, which understates the entropy of what is loosely bound.", "°C": [200, 300, 400], "forward": {"rev-vdW-DF2_zero_point_change_to_the_top_eV": -0.06, "rev-vdW-DF2_prefactor_over_the_top_at_300_°C_per_s": "1.2e+13", "log10_rate_constant_per_s": {"rev-vdW-DF2": [9.4, 10.1, 10.6], "r²SCAN+rVV10": [8.2, 9.1, 9.7], "optB88-vdW": [8.7, 9.5, 10.1], "RPBE": [11.2, 11.6, 11.9], "range": [3.0, 2.5, 2.2], "range_without_RPBE": [1.2, 1.0, 0.9]}}, "backward": {"rev-vdW-DF2_zero_point_change_to_the_top_eV": -0.06, "rev-vdW-DF2_prefactor_over_the_top_at_300_°C_per_s": "1.1e+13", "log10_rate_constant_per_s": {"rev-vdW-DF2": [6.5, 7.7, 8.5], "r²SCAN+rVV10": [5.1, 6.6, 7.6], "optB88-vdW": [6.1, 7.4, 8.3], "RPBE": [6.4, 7.6, 8.5], "range": [1.4, 1.1, 0.9], "range_without_RPBE": [1.4, 1.1, 0.9]}}}, "in_rev-vdW-DF2": {"apart": {"SiHI*": "Si to 2 Si; I to 1 Ni", "H*": "H to 1 Si", "SiI*": "Si to 2 Ni and 2 Si"}, "along_the_path": {"before": {"eV_against_the_top_on_the_structures_mesh": -0.12, "parting_Si1–H2_Å": 1.72, "bonded": "Si to 2 Ni and 2 Si; H to 1 Ni"}, "top": {"eV_against_the_top_on_the_structures_mesh": 0.0, "parting_Si1–H2_Å": 2.44, "bonded": "Si to 2 Ni and 2 Si; H to 1 Ni"}, "after": {"eV_against_the_top_on_the_structures_mesh": -0.23, "parting_Si1–H2_Å": 3.32, "bonded": "Si to 2 Ni and 2 Si; H to 2 Ni"}}, "at_the_top": {"bonds_to_the_slab_Å": {"Si1–Ni(s)": [2.27, 2.55], "Si1–Si(s)": [2.43, 2.48], "H2–Ni(s)": [1.5]}, "own_bonds_Å": {"Si1–I3": 2.48}, "bader_charge_e": 0.01, "bader_charges_e": {"Si1": 0.6, "H2": -0.14, "I3": -0.46}, "work_function_eV": {"clean": 5.01, "with_it": 5.09}, "d_band_centre_of_the_bonded_atoms_when_clean_eV": -1.77, "largest_move_of_a_slab_atom_Å": 0.21, "wavenumbers_cm-1": "332i 23 32 95 210 263 307 393 1822", "structure_Å": "Si1 0.00 0.00 1.30; H2 1.42 -1.97 1.51; I3 0.11 0.29 3.76; Si(s) -0.24 2.11 0.03; Si(s) -2.07 -0.41 0.10; Ni(s) 1.30 -1.44 0.11; Ni(s) 1.89 1.10 -0.01"}}, "run_times": ["a search for a fragment's poses with the learned potential PET-MAD (83 atoms): 152 s on 16 vCPUs (AMD EPYC).", "a search for a step's saddles with the learned potential PET-MAD (83 atoms): 2,439 s on 16 vCPUs (Intel Xeon).", "rev-vdW-DF2 search for a saddle and its ends in our DFT code, with the learned potential PET-MAD choosing the steps (83 atoms): 485 s on 16 vCPUs (AMD EPYC).", "rev-vdW-DF2 relaxation of a slab in our DFT code (80 atoms): 40 s on 16 vCPUs (Intel Xeon).", "rev-vdW-DF2 single point on a slab in our DFT code, with a search for lower electronic states, 3 runs (80 to 83 atoms): 25 to 687 s each on 16 vCPUs (AMD EPYC, Intel Xeon).", "r²SCAN+rVV10 single point on a slab in our DFT code, with a search for lower electronic states, 2 runs (80 to 83 atoms): 243 to 408 s each on 16 vCPUs (Intel Xeon).", "optB88-vdW single point on a slab in our DFT code, with a search for lower electronic states, 2 runs (80 to 83 atoms): 48 to 99 s each on 16 vCPUs (Intel Xeon).", "RPBE single point on a slab in our DFT code, with a search for lower electronic states, 2 runs (80 to 83 atoms): 28 to 43 s each on 16 vCPUs (AMD EPYC, Intel Xeon).", "searches for saddles and their ends with a learned potential, and not DFT (83 atoms): 25 s on one shared H100.", "rev-vdW-DF2 force constants of an adsorbate by finite differences in our DFT code (83 atoms): 555 s on 16 vCPUs (Intel Xeon)."]}